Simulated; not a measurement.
{"formula": "NiIrSb6", "space_group": "C2/m", "property": "electric field gradients and quadrupole couplings", "method": {"name": "r²SCAN+rVV10", "program": "our DFT code", "known_error": "These runs use's own PAW data, which differ from the ground state's."}, "notes": ["The gradients are for atoms at rest. Vzz is the tensor's principal value of largest size. A coupling is the size of eQVzz/h, for the isotope's tabulated quadrupole moment Q (Stone, IAEA, INDC(NDS)-0833, 2021). A site's number counts its element's sites in the structure's order.", "Spin–orbit coupling is left out, which can move the gradients at and beside Ir and Sb. In our tests it moved some heavy elements' by next to nothing, and Bi's in Bi₂Se₃ by over half."], "caution": "Some of these results are doubtful; see the notes after them.", "structure": {"cell": {"a": 13.027, "b": 9.243, "c": 9.222, "beta": 134.91}, "sites": [["Ni", "4e", 0.25, 0.25, 0], ["Ir", "4f", 0.25, 0.25, 0.5], ["Sb", "4i", 0.1586, 0, 0.5072], ["Sb", "4i", 0.1636, 0, 0.8229], ["Sb", "8j", 0.0045, 0.3443, 0.6662], ["Sb", "8j", 0.156, 0.1618, 0.1519]], "relaxed_in": "r²SCAN+rVV10", "starting_structure": "a calculated one from the Alexandria database"}, "values": {"sites": {"Ni": {"Vzz_1e21_V_per_m2": -1.87, "asymmetry": 0.63, "isotope": "61Ni", "quadrupole_coupling_size_MHz": 7.32, "highest_NQR_line_MHz": 3.9}, "Ir": {"Vzz_1e21_V_per_m2": -3.89, "asymmetry": 0.47, "Vzz_axis": "at 36° to its shortest bond (to Sb)", "isotope": "191Ir", "quadrupole_coupling_size_MHz": 76.8, "highest_NQR_line_MHz": 39.8}, "Sb1": {"Vzz_1e21_V_per_m2": -18.4, "asymmetry": 0.98, "isotope": "121Sb", "quadrupole_coupling_size_MHz": 242, "highest_NQR_line_MHz": 64.2}, "Sb2": {"Vzz_1e21_V_per_m2": -7.89, "asymmetry": 0.96, "isotope": "121Sb", "quadrupole_coupling_size_MHz": 104, "highest_NQR_line_MHz": 27.6}, "Sb3": {"Vzz_1e21_V_per_m2": -16.2, "asymmetry": 0.57, "isotope": "121Sb", "quadrupole_coupling_size_MHz": 212, "highest_NQR_line_MHz": 60.3}, "Sb4": {"Vzz_1e21_V_per_m2": -16.1, "asymmetry": 0.63, "isotope": "121Sb", "quadrupole_coupling_size_MHz": 212, "highest_NQR_line_MHz": 59.7}}}, "ground_state": {"method": "r²SCAN+rVV10", "program": "our DFT code", "energy_above_hull_meV_per_atom": 36, "magnetic_order": "none"}, "notes_on_the_results": {"notes": ["By Löwdin's projections in our DFT code, Ir's d orbitals hold 8.18 electrons, and dxy + dx²−y² − (dxz + dyz)/2 − dz² is −0.06, with z along the axis of Vzz. These counts move charge from anions to cations, so they compare only between sites with like neighbours, and to about 0.03 electron. A positive imbalance makes Vzz more positive, but uneven p orbitals, which aren't counted, often outweigh it.", "The gradient at Ir is less sure than the known error says.", "The gradient at Ni is less sure than the known error says. In our repeats of gradients over 0.3 × 10²¹ V/m² that passed our other checks, our DFT code's and VASP's sizes differed by over a quarter at 17 of 48 sites of Ni, against 4% of the sites of most other elements.", "At Ni, Sb1, Sb2, Sb3 and Sb4, a coarser mesh of k-points may change the gradient by up to a quarter, or by 0.04 × 10²¹ V/m² where it is small.", "Where the asymmetry is near 1, Vzz's sign and axis say little."]}, "run_times": {"this_property": ["Our DFT code, r²SCAN+rVV10 single point with electric field gradients (16 atoms, 500 k-points): 83 s on 16 vCPUs (Intel Xeon).", "Our DFT code, r²SCAN+rVV10 single point with electric field gradients on a coarser k-mesh as a check (16 atoms, 252 k-points): 1.7 min on 4 vCPUs (Intel Xeon).", "Our DFT code, r²SCAN+rVV10 single point (16 atoms, 252 k-points): 40 s on 16 vCPUs (Intel Xeon).", "Together these used 40 vCPU-minutes."]}}